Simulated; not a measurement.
{"formula": "LiAlSi2O6", "space_group": "C2/c", "property": "point defect", "of": {"defect": "Mg on Li's site"}, "method": {"name": "HSE06 supercell at one k-point, with the atoms held where r²SCAN left them after a search in PBEsol, and corrected for its size", "program": "VASP 6.6.1, with our DFT code for the band gap and the permittivities, and pydefect 0.10.1 for the correction"}, "notes": ["Charges from +1 to −1 were calculated, in a supercell of 80 atoms whose images lie 9.5 Å apart. There, at one mean-value k-point, away from Γ, VASP relaxed twelve defect structures with PBEsol, and then, with r²SCAN, the best at each charge that the defect held. A relaxation stops, often at its first step in the second functional, once it is predicted to gain under 4 meV more in the first or 8 meV in the second, and that gain is counted. One that runs out of steps may have up to 50 meV left. The size correction (after Kumagai and Oba) uses a static permittivity of 7.0 to 13.4 by axis.", "This Mg has its usual valence at a charge of +1, so at −1 the last electrons may be trapped on the host's atoms beside it, or lie in its own 3s shell. Only the nearest neighbours are listed, so longer bonds may be left out.", "The remaining notes are on the crystal's structure and ground state.", "The gap in r²SCAN is typically 20 to 30% too narrow, by our tests."], "caution": "Some of these results are doubtful; see the notes after them.", "structure": {"cell": {"a": 9.495, "b": 8.388, "c": 5.221, "beta": 110.42}, "sites": [["Li", "4e", 0, 0.2284, 0.25], ["Al", "4e", 0, 0.5929, 0.25], ["Si", "8f", 0.2061, 0.0937, 0.7416], ["O", "8f", 0.1095, 0.4171, 0.1416], ["O", "8f", 0.1348, 0.2673, 0.6997], ["O", "8f", 0.1441, 0.0158, 0.4367]], "relaxed_in": "r²SCAN", "starting_structure": "a measured one from the Crystallography Open Database"}, "values": {"host_band_gap_eV": 7.54, "stable_charges": null, "transition_levels": [{"charges": "+1/-1", "above_valence_band_eV": null, "below_conduction_band_eV": null}]}, "ground_state": {"method": "r²SCAN", "program": "our DFT code", "energy_above_hull_meV_per_atom": 7, "magnetic_order": "none"}, "notes_on_the_results": {"notes": ["VASP then ran HSE06 on three of the defect's structures and on the perfect cell, with the atoms held. Those are the states that were stable in r²SCAN or might become so, and the hybrid hasn't tested any other charge. The valence-band top is the perfect cell's highest level, moved by r²SCAN's step from its k-point to the true top, and the gap of 7.5 eV is HSE06's by our DFT code.", "As the Fermi level rises through the gap, the defect's charge seems to go from +1 to −1. (+1/−1) isn't settled: at a charge of 0, the study in r²SCAN, with self-interaction taken out, traps its electron, and the hybrid binds it less than that study does, and by under 0.6 eV if at all, on a structure from that study. Whatever that state's energy, the charges +1 and −1 cross 6.53 eV above the valence-band top and 1.01 eV below the conduction-band bottom, so the donor level is at least that deep. The charge of −1 may not be stable at all, since the state at a charge of 0 may lie lower.", "Counting from the valence-band top, the study from r²SCAN's energies, in the same gap, has (+1/0) at 6.35 eV; (0/−1) unsettled at 6.84 eV. That study's energy at a charge of 0 isn't plain r²SCAN's, whose self-interaction tends to spread a carrier. The trapped electron's energy is taken from its orbital, as calculated in the same structure without that carrier. Not all of that study's levels are settled.", "At a charge of +1, it has 6 O at 2.10 to 2.17 Å, where Li had 6 O at 2.08 to 2.27 Å. At a charge of −1, it has 4 O at 2.11 to 2.17 Å, where Li had 6 O at 2.08 to 2.27 Å (of which 2 O are now 2.90 to 3.25 Å away), and 2 O atoms have moved 0.8 to 0.9 Å away from the defect's site.", "With self-interaction taken out, the study in r²SCAN traps an electron 1.19 eV from the conduction-band bottom, at a charge of 0. Methods can differ by half an eV or more on such a carrier, even on one structure.", "These further numbers aren't settled. A state at a charge of 0 isn't counted, since a carrier is bound less than in r²SCAN with its self-interaction taken out. If it is counted, then by HSE06's own states, at +1, 0 and −1, the metastable (+1/0) lies 0.35 eV below the conduction-band bottom.", "HSE06 often makes so wide a gap too narrow, by a few tenths of an eV or, in the widest, by over 2 eV, so levels may lie further from one edge or both than is given, and one just inside the true gap may be missed."], "on_the_method": {"known_error": "Twenty donors' levels were 0.13 eV from measured ones on average, but the eight deeper than 0.1 eV were 0.3 off and the worst 1.2."}}, "run_times": {"this_property": ["Our DFT code, r²SCAN single point (20 atoms, 48 k-points): 7 s on 4 vCPUs (AMD EPYC).", "Our DFT code, HSE06 single point with band energies (20 atoms, 30 k-points, bands at 1 k-point): 32 s on 16 vCPUs (AMD EPYC).", "Our DFT code, r²SCAN single point with band energies (20 atoms, 96 k-points, bands at 4 k-points): 13 s on 4 vCPUs (AMD EPYC).", "Our DFT code, r²SCAN DFPT Γ-point phonons, permittivity and Born charges with their ground state (20 atoms, 48 k-points, further k-points of its own for the field's response): 26 s on 16 vCPUs (AMD EPYC).", "pydefect, finite-size charge corrections, 21 runs: 2 to 4 s each on 4 vCPUs, summing to 47 s.", "Its runs, timed or not, include those on the perfect crystal, and the semilocal search for the defect's structures."]}}